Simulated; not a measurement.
{"formula": "Ba7Pd(BO3)6", "space_group": "R-3", "property": "large polarons", "method": {"name": "r²SCAN, by Fröhlich's model and Feynman's solution of it, from the band masses, the Born charges and the vibrations at Γ", "program": "dft", "known_error": "In our tests on six simple semiconductors and halides, the electrons' coupling lay within 20% of the value that follows from measurements in five (listed by Devreese, arXiv:cond-mat/0004497) and was half of it in CuCl (whose measured phonon we took from memory), and holes, edges of d or f bands and compounds of Pb, Bi or Po weren't tested."}, "notes": ["Masses are in electron masses, at the polar phonons' energy from each band edge, and α is the Fröhlich coupling. The model leaves out short-range forces, which can trap a carrier whatever its α.", "Here k is in the reciprocal vectors of the cell that is given.", "The remaining notes are on the crystal's structure and ground state.", "In our tests on compounds of Rh, Ir, Pd, Pt or Au with oxygen or a halogen, the gap in r²SCAN was typically 30 to 50% narrower than HSE06's, which may itself be too wide."], "caution": "Some of these results are doubtful; see the notes after them.", "values": {"electron_frohlich_coupling": null, "electron_polaron_binding_meV": null, "electron_polaron_mass_m_e": null, "hole_frohlich_coupling": 10.1, "hole_polaron_binding_meV": null, "hole_polaron_mass_m_e": null, "mean_longitudinal_polar_phonon_meV": 44}, "structure": {"cell": {"a": 13.068, "c": 9.537}, "sites": [["Ba", "3a", 0, 0, 0], ["Ba", "18f", 0.0365, 0.4678, 0.2994], ["Pd", "3b", 0, 0, 0.5], ["B", "18f", 0.057, 0.1881, 0.2545], ["O", "18f", 0.0096, 0.254, 0.2056], ["O", "18f", 0.0278, 0.1485, 0.3949], ["O", "18f", 0.0345, 0.866, 0.179]], "relaxed_in": "r²SCAN", "starting_structure": "a guess, made by putting other elements into another crystal's structure, and relaxing or resizing it with learned potentials"}, "ground_state": {"method": "r²SCAN", "program": "dft", "energy_above_hull_meV_per_atom": 0, "magnetic_order": "none"}, "notes_on_the_results": {"notes": ["ε∞ is 3.72 and ε₀ is 11.7, and 1/ε∞ − 1/ε₀, as a mean over directions, is 0.184. The longitudinal polar modes that screen most lie between 19 and 148 meV. One mean stands for them only roughly.", "Electrons, at a point near k = (0.73, −0.53, 0.27): their bands are flat in some direction, so they have no mass, and the model doesn't apply.", "Holes, at a point near k = (0, 0.47, 0.13): the conductivity mass is 5.7, and α uses ⟨√m⟩² = 8.5. Summed over the polar modes, α is 10.11, and with a mean phonon of 43 meV the length √(ħ/2mω) is 3.2 Å. The polaron is bound by 596 meV, and its mass is 1500. With the band's anisotropy, the coupling is taken to add to the polaron's mass as α = 11.78 would in a round band. By direction and band, the masses run from about 3.4 to 19 or more, so one mass stands for them only roughly. The polaron's binding and mass count as no value, since so strongly coupled a carrier may well trap itself and hop, which a large polaron's model doesn't describe."]}, "run_times": {"this_property": ["r²SCAN DFPT Γ-point phonons, permittivity and Born charges with their ground state (32 atoms, 28 k-points, further k-points of its own for the field's response): 91 s on 16 vCPUs (AMD EPYC).", "r²SCAN single point with band energies, 2 runs (32 atoms, 3×3×3 k-mesh, bands at 393 k-points): 67 to 72 s each on 16 vCPUs (AMD EPYC).", "r²SCAN single point with band energies, 2 runs (32 atoms, 3×3×3 k-mesh, bands at 1 k-point): 15 s each on 4 vCPUs (AMD EPYC).", "Together these used 63 vCPU-minutes."]}}